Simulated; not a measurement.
{"formula": "MgIrGa3", "space_group": "P2_1/m", "property": "orbital make-up of the electronic states", "method": {"name": "r²SCAN, with Löwdin's projections of the states", "program": "our DFT code", "known_error": "In our tests on 61 crystals, our DFT code and VASP agreed within 0.05 eV on a centre and 1 point on a share nine times in ten, but another choice of orbitals often changes a share by 10 to 60% of itself, and typically moves a centre by 0.1 eV, or by 0.3 for an early metal's d and 0.7 for a metal's p."}, "notes": ["Our DFT code projects the states on free atoms' orbitals, made orthogonal by Löwdin's method, and our own script averages over energy, so counts and shares are approximate.", "A shell's centre is the mean energy of the middle 80% of its filled states, over all its element's atoms, and its marks are the means around their 10% and 90% points. Its count includes its share of the bonds, so a formally empty shell has one too.", "Energies are from the Fermi level, and states are counted down to −12 eV, or −17 for Ga 4s and Ga 4p. A shell may have gaps between its marks, so its centre is a mean and needn't be a level. Weight in a distant band can pull a mark far out, and the centre too.", "Densities of states are of both spins, and are converged to about 5%, except beside narrow peaks and in dips. Those at the Fermi level are averaged over about 0.1 eV, so beside a steep edge they take in its tail.", "The rest of the states lies in shells that aren't named, such as most elements' outer s, or in no orbital, as between the atoms. Most metals' empty p shells aren't projected on, so their neighbours' counts and shares take in part of that weight.", "These states are calculated without spin–orbit coupling, which would split Ir 5d."], "values": {"filled_shells": {"Ir 5d": {"electrons_per_atom": 8.2, "centre_eV": -3.13, "lower_mark_eV": -5.3, "upper_mark_eV": -1.3}, "Ga 4s": {"electrons_per_atom": 1.1, "centre_eV": -6.63, "lower_mark_eV": -10.3, "upper_mark_eV": -2.0}, "Ga 4p": {"electrons_per_atom": 2.2, "centre_eV": -4.03, "lower_mark_eV": -8.7, "upper_mark_eV": -0.8}}, "states_at_the_fermi_level_per_eV_per_atom": 0.26, "mean_states_per_eV_per_atom_in_ranges_from_the_fermi_level": {"−1.5 to 0 eV": 0.39, "−0.3 to 0 eV": 0.3, "0 to 0.3 eV": 0.27, "0 to 1.5 eV": 0.3}, "shares_at_the_fermi_level_percent": {"Ga 4p": 46, "Ir 5d": 30, "Ga 4s": 11, "the rest": 13}, "states_at_the_fermi_level_per_eV_per_atom_of_its_element": {"Ir 5d": 0.39, "Ga 4s": 0.048, "Ga 4p": 0.2}}, "structure": {"cell": {"a": 6.558, "b": 3.396, "c": 7.965, "beta": 107.94}, "sites": [["Mg", "2e", 0.1717, 0.25, 0.1687], ["Ir", "2e", 0.4813, 0.25, 0.7475], ["Ga", "2e", 0.0795, 0.25, 0.6515], ["Ga", "2e", 0.6624, 0.25, 0.5001], ["Ga", "2e", 0.6795, 0.25, 0.0808]], "relaxed_in": "r²SCAN", "starting_structure": "a calculated one from the Alexandria database"}, "ground_state": {"method": "r²SCAN", "program": "our DFT code", "energy_above_hull_meV_per_atom": 107, "magnetic_order": "none"}, "notes_on_the_results": {"notes": ["Within 1.5 eV of the Fermi level the density of states, per eV and atom and averaged over about 0.1 eV, is highest (0.53) at the lower end of that range. Within 1.5 eV of the Fermi level it is lowest (0.24) at +0.95 eV."]}, "run_times": {"this_property": ["Our DFT code, r²SCAN single point with density of states (10 atoms, 330 k-points, 1,881-point k-mesh for the density of states): 27 s on 16 vCPUs (AMD EPYC)."]}}